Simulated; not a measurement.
{"formula": "Nd3IrO7", "space_group": "Pm", "property": "Mössbauer parameters", "of": {"nucleus": "193Ir"}, "method": {"name": "r²SCAN", "program": "our DFT code", "known_error": "These runs use our DFT code's usual PAW data, as the ground state did."}, "notes": ["The hyperfine field rests on the calculated magnetic order, leaves out its orbital and dipolar parts, which can be as large, and isn't given as a value. It has hardly been tested at this nucleus, and may be several times off.", "Spin–orbit coupling is left out, which can move the gradients at and beside Ir. In our tests it moved some heavy elements' by next to nothing, and Bi's in Bi₂Se₃ by over half.", "The gradients are those of the magnetic state, whose order, uneven filling of the orbitals or slight distortion can give a site a gradient or an asymmetry that the structure's symmetry forbids.", "The gradient at Ir depends on how its open d shell is filled, which spin–orbit coupling, left out here, can change. In our tests on four salts of Fe with nearly degenerate d orbitals, the splittings were mostly 1.6 to 3 times too large.", "Where the asymmetry is near 1, the signs and Vzz's axis say little.", "The remaining notes are on the crystal's structure and ground state.", "The crystal's structure is within 0.1 Å of space group Amm2.", "Nd is calculated as trivalent, with its 4f electrons held in the core, so their moment and levels are left out. Its PAW file is pslibrary's, regenerated with an added f projector that was set by agreement with VASP.", "The ground state's values with spin–orbit coupling are our DFT code's without it, plus the changes that VASP finds in r²SCAN, since our DFT code can't add it with our PAW files that hold 4f electrons in the core.", "The magnetic orders were compared without spin–orbit coupling, which is strong on Ir, and can change which is lowest.", "r²SCAN can choose the wrong magnetic order, or give one to a crystal that really has none."], "caution": "The crystal's structure or ground state is in some doubt; see the notes after the results.", "structure": {"cell": {"a": 6.606, "b": 7.492, "c": 6.698, "beta": 110.81}, "sites": [["Nd", "1a", 0, 0, 0], ["Nd", "1a", 0.4352, 0, 0.5621], ["Nd", "1b", 0.0528, 0.5, 0.1584], ["Nd", "1b", 0.6064, 0.5, 0.6171], ["Nd", "2c", 0.5565, 0.2473, 0.1203], ["Ir", "2c", 0.0186, 0.2515, 0.5791], ["O", "1a", 0.1075, 0, 0.6736], ["O", "1a", 0.3678, 0, 0.1992], ["O", "1a", 0.6266, 0, 0.9233], ["O", "1b", 0.4219, 0.5, 0.2477], ["O", "1b", 0.6735, 0.5, 0.9757], ["O", "1b", 0.922, 0.5, 0.4829], ["O", "2c", 0.0653, 0.2918, 0.8829], ["O", "2c", 0.3128, 0.2959, 0.6135], ["O", "2c", 0.7093, 0.2095, 0.5226], ["O", "2c", 0.9519, 0.2114, 0.2642]], "relaxed_in": "r²SCAN", "starting_structure": "a calculated one from the Materials Project"}, "values": {"sites": {"Ir": {"isomer_shift_mm_per_s": -0.14, "quadrupole_splitting_mm_per_s": 4.24, "Vzz_1e21_V_per_m2": 24.3, "asymmetry": 0.92, "Vzz_axis": "at 30° to its shortest bond (to O)", "contact_hyperfine_field_T": null}}}, "ground_state": {"method": "r²SCAN", "program": "our DFT code", "energy_above_hull_meV_per_atom": 10, "magnetic_order_without_4f_moments": "antiferromagnetic"}, "notes_on_the_results": {"notes": ["The parameters are for atoms at rest. Velocities are for the γ ray of 73 keV. The splitting has the sign of eQVzz, for the ground level's tabulated quadrupole moment Q of +751 mb (Stone, IAEA, INDC(NDS)-0833, 2021).", "At Ir the calculation gives a contact hyperfine field of size 62.5 T.", "By Löwdin's projections in our DFT code, Ir's d orbitals hold 6.76 electrons, and dxy + dx²−y² − (dxz + dyz)/2 − dz² is +0.46, with z along the axis of Vzz. These counts move charge from anions to cations, so they compare only between sites with like neighbours, and to about 0.03 electron. A positive imbalance makes Vzz more positive, but uneven p orbitals, which aren't counted, often outweigh it.", "The isomer shift is against Ir metal, from the density at the nucleus by a straight line that is fitted to the measured shifts of 7 sites. So few sites make the known error itself unsure, and five of them are complex ions, which we calculated in salts of our own choice. Any hyperfine field from the 4f moments of Nd is left out.", "The remaining notes are on the crystal's structure and ground state.", "The crystal's relaxation began in space group Cmcm with 22 atoms in the primitive cell, and didn't keep that symmetry.", "The crystal lies 10 meV per atom above another structure of this formula, one from the Materials Project in space group P2_1/c.", "The pattern of the opposed spins is in doubt, since the order that was lowest in rougher runs seems to lack a change of structure by which the ground state gained.", "The ground state's band edges weren't searched for again with spin–orbit coupling, so its gap with that may be too wide.", "Without a U, the gap in r²SCAN of a compound with moments on an open d shell can be several times too narrow.", "By the formula's charges, its Ir has four 5d electrons, and in an octahedron spin–orbit coupling usually leaves such an ion with no moment (J = 0). So the real crystal may well have no moments on Ir, and no order of them. In our tests K₂OsBr₆ and Ba₂YIrO₆ kept their moments even with the coupling, though both are really non-magnetic (Warzanowski et al., doi:10.1103/PhysRevB.108.125120, 2023; and Hammerath et al., arXiv:1707.06027, 2017)."]}, "run_times": {"this_property": ["Our DFT code, r²SCAN single point with electric field gradients (44 atoms, 192 k-points, spin-polarised): 15 min on 16 vCPUs (Intel Xeon).", "Our DFT code, r²SCAN single point (44 atoms, 192 k-points, spin-polarised): 6.6 min on 16 vCPUs (AMD EPYC).", "Together these used 5.7 vCPU-hours."]}}